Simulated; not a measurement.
{"formula": "Na4PaO5", "space_group": "I4/m", "property": "band gap", "method": {"name": "HSE06, without phonons or spin–orbit coupling", "program": "The DFT code, with its own PAW data", "known_error": "We have no test on such magnets, and in our tests on 44 magnetic insulators of 3d metals HSE06 missed the measured gap by 0.7 eV on average."}, "notes": ["Spin–orbit coupling, which is left out, may narrow this gap, as it does those of UO₃'s forms by 0.4 to 1.0 eV (Wei et al., 2025).", "Without it, HSE06's gaps for four of those are 0.3 to 1.3 eV wider than the measured ones.", "HSE06 with spin–orbit coupling isn't set up here for magnets.", "The remaining notes are on the crystal's structure and ground state.", "Few compounds of Pa have been made, so a missing competing phase is likelier than usual.", "Without a U, r²SCAN can turn an insulating oxide or halide with moments into a metal.", "r²SCAN can give a metal moments that are too large, or that the real one lacks, and can choose the wrong order."], "caution": "The crystal's structure or ground state is in some doubt; see the notes after the results.", "structure": {"cell": {"a": 7.523, "c": 4.681}, "sites": [["Na", "8h", 0.1939, 0.4066, 0], ["Pa", "2a", 0, 0, 0], ["O", "2b", 0, 0, 0.5], ["O", "8h", 0.0829, 0.7349, 0]], "relaxed_in": "r²SCAN", "starting_structure": "a calculated one from the Alexandria database"}, "values": {"band_gap_eV": 0.45, "gap_type": null, "least_direct_gap_eV": null, "band_gap_with_spin_orbit_eV": null, "sizes_of_the_largest_moments_within_atomic_spheres_μB": {"O": 0.35, "Pa": 0.1}}, "ground_state": {"method": "r²SCAN", "program": "dft", "energy_above_hull_meV_per_atom": 40, "band_gap_eV": 0.0, "band_gap_with_spin_orbit_eV": 0.0, "magnetic_order": "ferromagnetic"}, "notes_on_the_results": {"notes": ["By itself the majority spin has a gap of 5.29 eV, and the minority spin one of 0.45.", "The band edges were sought over the whole zone, but the least direct gap wasn't.", "HSE06's state is the lowest that the DFT code found in a search among other orbitals, spin states and valences, in the ground state's cell and magnetic order.", "It lies 13 meV per atom below the state that HSE06 reaches without a search, which has no gap.", "Atoms of O whose moments are alike in size in r²SCAN, at about 0.19 μB, have from 0.07 to 0.35 μB in it.", "Its electrons have less symmetry than the structure, which wasn't relaxed in that state.", "A distortion would probably widen the gap.", "The search can miss a lower state, and doesn't try orders of the charges or orbitals that need a larger cell.", "The gap is from a k-mesh of 216 points, and changes by under 1% on one of 512.", "The remaining notes are on the crystal's structure and ground state.", "Spin–orbit coupling takes the ground state's density of states at the Fermi level from 0.51 to 0.24 per eV per atom. So large a change may come from a sharp peak, and is then unreliable."]}, "run_times": {"this_property": ["HSE06 single point (10 atoms, 6×6×6 k-mesh, spin-polarised): 1.8 min on 16 vCPUs (Intel Xeon).", "HSE06 search for a lower state of the electrons (10 atoms, 6×6×6 k-mesh, spin-polarised): 14 min on 16 vCPUs (Intel Xeon).", "HSE06 single point with a search for the band edges (10 atoms, 6×6×6 k-mesh, spin-polarised): 1.7 min on 16 vCPUs (Intel Xeon).", "HSE06 single point with a search for the band edges, on a denser k-mesh (10 atoms, 8×8×8 k-mesh, spin-polarised): 3.5 min on 16 vCPUs (Intel Xeon).", "Together these used 5.5 vCPU-hours."]}}